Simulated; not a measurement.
{"formula": "TiW", "space_group": "Pmmn", "property": "relaxed structure and formation energy", "method": {"name": "r²SCAN", "program": "our DFT code", "known_error": "On alloys and other crystals with few anions or none in our tests, it missed measured formation enthalpies by 0.05 eV per atom and volumes by 1.5% on average. Its competing phases and elements may have used one too. Put on one zero, their energies agreed within 0.13 meV per atom in nine of ten, but about one magnetic run in fifty ended in another state."}, "notes": ["A learned potential took the relaxation's first steps, and DFT finished it. No distortion of lower symmetry was looked for, except any that an order of spins or orbitals brings, so the crystal may be unstable against one.", "The values with spin–orbit coupling rest on a further run, with no atom moved. All the others leave it out. In our tests on six compounds, our DFT code and VASP differed by 0.01 eV per atom on average in the coupling's effect on the formation energy.", "The hull is built from a list of measured and predicted phases of these elements, in the same method. Most of those were relaxed by a learned potential and then loosely by DFT, which in a few left the potential's cell as it was.", "In our tests the cohesive energies of 22 transition metals missed by 0.4 eV per atom on average, and a compound carries its elements' errors in proportion.", "The states at the Fermi level are averaged over about 0.1 eV.", "A label such as Ti1 counts that element's sites, in the structure's order.", "The formation energy is relative to ω-Ti (lower in r²SCAN than its usual form) and bcc W."], "values": {"formation_energy_eV_per_atom": -0.007, "energy_above_hull_meV_per_atom": 46, "cohesive_energy_eV_per_atom": 6.33, "band_gap_eV": 0.0, "states_at_fermi_level_per_eV_per_atom": 1.01, "unenhanced_sommerfeld_coefficient_mJ_per_K2_per_mol_of_atoms": 2.38, "density_g_per_cm3": 11.89, "volume_Å3_per_atom": 16.18, "magnetic_order": "none", "formation_energy_with_spin_orbit_eV_per_atom": 0.006, "band_gap_with_spin_orbit_eV": 0.0, "states_at_fermi_level_with_spin_orbit_per_eV_per_atom": 1.02, "dimensions_of_bonding": 3, "is_polar": false, "nearest_neighbours_Å": {"Ti–W": 2.63, "W–W": 2.65}, "neighbours": {"Ti1": "12 W (6 at 2.73 to 2.75 and 6 at 3.13 to 3.18 Å) and 2 Ti at 2.84 Å", "Ti2": "8 W (2 at 2.63 and 6 at 3.10 to 3.40 Å) and 6 Ti (4 at 2.77 and 2 at 2.85 Å)", "Ti3": "6 W (4 at 2.76 to 2.85 and 2 at 3.23 Å) and 8 Ti at 2.77 to 3.20 Å", "W1": "6 W (2 at 2.73 and 4 at 2.76 Å) and 8 Ti at 2.85 to 3.18 Å", "W2": "2 W at 2.65 Å and 12 Ti at 2.76 to 3.40 Å", "W3": "6 Ti (4 at 2.63 to 2.75 and 2 at 3.23 Å) and 8 W (4 at 2.65 to 2.76 and 4 at 3.16 to 3.20 Å)"}, "lowest_mixture_of_other_formulas": [{"formula": "TiW4", "space_group": "R-3m", "share_of_atoms": 0.625, "formation_energy_eV_per_atom": -0.085, "structure_is_from": "our own calculations"}, {"formula": "Ti", "share_of_atoms": 0.375}], "energy_above_that_mixture_meV_per_atom": 46}, "structure": {"origin_choice": 2, "cell": {"a": 4.503, "b": 6.365, "c": 9.03}, "sites": [["Ti", "2a", 0.25, 0.25, 0.1197], ["Ti", "2a", 0.25, 0.25, 0.6436], ["Ti", "4e", 0.25, 0.0017, 0.3816], ["W", "2b", 0.25, 0.75, 0.1205], ["W", "2b", 0.25, 0.75, 0.6386], ["W", "4e", 0.25, 0.5015, 0.8744]], "relaxed_in": "r²SCAN", "before_relaxation": {"source": "a calculated one from the Open Quantum Materials Database", "space_group": "Pmmn", "origin_choice": 2, "cell": {"a": 4.496, "b": 6.362, "c": 9.053}, "sites": [["Ti", "2a", 0.25, 0.25, 0.1208], ["Ti", "2a", 0.25, 0.25, 0.6395], ["Ti", "4e", 0.25, 0.0015, 0.3815], ["W", "2b", 0.25, 0.75, 0.1213], ["W", "2b", 0.25, 0.75, 0.6352], ["W", "4e", 0.25, 0.5011, 0.8736]]}}, "notes_on_the_results": {"notes": ["Another structure of this formula, one from OQMD in space group Cmmm, lies 1 meV per atom below the crystal, which counts as a tie, and has nearly the same volume.", "No lower state came from starting with parallel or opposed spins."]}, "run_times": {"relaxation_and_ground_state": ["The learned potential PET-MAD, first guess at the structure, which DFT may not use (16 atoms): 10 s on 4 vCPUs (Intel Xeon).", "Our DFT code, r²SCAN single point, 2 runs (16 atoms): 19 s (120 k-points, light settings) and 24 s (36 k-points, spin-polarised) on 4 vCPUs (AMD EPYC).", "Our DFT code, r²SCAN single point, 19 runs (16 atoms): from 9 s to 52 s (both of those: 120 k-points, spin-polarised, light settings) on 16 vCPUs, summing to 6.4 min.", "Our DFT code, r²SCAN relaxation, 2 runs (16 atoms): 17 s (140 k-points, 7 steps) and 23 s (320 k-points, 5 steps) on 16 vCPUs (AMD EPYC).", "Our DFT code, r²SCAN single point with band energies (16 atoms, 180 k-points, bands at 180 k-points): 34 s on 16 vCPUs (Intel Xeon).", "Our DFT code, r²SCAN single point with density of states (16 atoms, 108 k-points, 864-point k-mesh for the density of states): 17 s on 16 vCPUs (AMD EPYC).", "Our DFT code, r²SCAN+SOC single point with density of states (16 atoms, 108 k-points, 864-point k-mesh for the density of states): 51 s on 16 vCPUs (AMD EPYC).", "Together these used 2.4 vCPU-hours."]}}